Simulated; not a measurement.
{"formula": "CuMnAu2O6", "space_group": "C2/c", "property": "Mössbauer parameters", "of": {"nucleus": "197Au"}, "method": {"name": "r²SCAN", "program": "dft", "known_error": "Those of linear gold(I) were 11 to 38% too small, and those of square-planar gold(III) up to 1.9 mm/s off, most of all where the measured one is near zero. These runs use the DFT code's usual PAW data, as the ground state did."}, "notes": ["The hyperfine field rests on the calculated magnetic order, leaves out its orbital and dipolar parts, which can be as large, and isn't given as a value. It has hardly been tested at this nucleus, and may be several times off.", "Spin–orbit coupling is left out, which can move the gradients at and beside Au. In our tests it moved some heavy elements' by next to nothing, and Bi's in Bi₂Se₃ by over half.", "The gradients are those of the magnetic state, whose order, uneven filling of the orbitals or slight distortion can give a site a gradient or an asymmetry that the structure's symmetry forbids.", "The remaining notes are on the crystal's structure and ground state.", "In our tests on ten oxides and oxychlorides of divalent Cu, the gap in r²SCAN with a U missed measured ones by 0.4 eV on average, and was from 1.0 too narrow to 0.4 too wide.", "r²SCAN+U can choose the wrong magnetic order, or give one to a crystal that really has none.", "Where Cu is beyond divalent, the gap and the moments can be false: r²SCAN with a U gave both to LaCuO₃, whose films are paramagnetic metals (Wang et al., arXiv:2504.07369, 2025)."], "caution": "The crystal's structure or ground state is in some doubt; see the notes after the results.", "values": {"sites": {"Au": {"isomer_shift_mm_per_s": null, "quadrupole_splitting_mm_per_s": 0.45, "Vzz_1e21_V_per_m2": 3.89, "asymmetry": 0.73, "Vzz_axis": "at 43° to its shortest bond (to O)", "contact_hyperfine_field_T": null}}}, "structure": {"cell": {"a": 9.844, "b": 9.395, "c": 4.982, "beta": 92.14}, "sites": [["Cu", "4e", 0, 0.0863, 0.25], ["Mn", "4e", 0, 0.5904, 0.25], ["Au", "8f", 0.2531, 0.1544, 0.7581], ["O", "8f", 0.1087, 0.2644, 0.9511], ["O", "8f", 0.1209, 0.0534, 0.5335], ["O", "8f", 0.102, 0.4451, 0.4394]], "relaxed_in": "r²SCAN+U (U = 3 eV on Cu and 1.7 eV on Mn)", "starting_structure": "a calculated one from the Alexandria database"}, "ground_state": {"method": "r²SCAN+U", "program": "dft", "energy_above_hull_meV_per_atom": 133, "magnetic_order": "antiferromagnetic"}, "notes_on_the_results": {"notes": ["The parameters are for atoms at rest. Velocities are for the γ ray of 77.3 keV. They are calculated without the U, on the structure and in the magnetic order that r²SCAN+U gave. The splitting has the sign of eQVzz, for the ground level's tabulated quadrupole moment Q of +547 mb (Stone, IAEA, INDC(NDS)-0833, 2021).", "At Au the isomer shift comes out as +0.28 mm/s.", "At Au the calculation gives a contact hyperfine field of size 7.3 T.", "By Löwdin's projections in the DFT code, Au's d orbitals hold 9.00 electrons, and dxy + dx²−y² − (dxz + dyz)/2 − dz² is +0.13, with z along the axis of Vzz. These counts move charge from anions to cations, so they compare only between sites with like neighbours, and to about 0.03 electron. A positive imbalance makes Vzz more positive, but uneven p orbitals, which aren't counted, often outweigh it.", "The isomer shift is against a source in Pt, from the density at the nucleus by a straight line that is fitted to the measured shifts of 12 sites. It misses those by nearly a fifth of their range, so the shift isn't given as a value.", "The remaining notes are on the crystal's structure and ground state.", "The electrons with a U may settle in several states, and this is the lowest that a search found in this cell.", "The ground state's band edges weren't searched for again with spin–orbit coupling, so its gap with that may be too wide."]}, "run_times": {"this_property": ["r²SCAN single point with electric field gradients (40 atoms, 90 k-points, spin-polarised): 36 s on 16 vCPUs (Intel Xeon).", "r²SCAN single point, 3 runs (40 atoms, spin-polarised): from 79 s (24 k-points) to 3.1 min (90 k-points) on 16 vCPUs (AMD EPYC), summing to 7.0 min.", "Together these used 2.0 vCPU-hours."]}}